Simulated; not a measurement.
{"formula": "Sr6N2Te3", "space_group": "I4/mmm", "property": "Seebeck coefficient against doping and temperature", "of": {"carriers": "electrons"}, "method": {"name": "Boltzmann equation at a constant relaxation time, on r²SCAN's bands with spin–orbit coupling and without rVV10", "program": "The DFT code and BoltzTraP2 26.3.1", "known_error": "In our only tests with gaps over 1 eV in r²SCAN, on three oxides and TiCoSb, whose gaps reach 2.2 eV, it fell short of all 14 measured coefficients, typically by a third. Our checks add no k-points between the lines that a note describes, so a value can occasionally be off by several times what they show, above all where many bands cross near an edge, as in a supercell."}, "notes": ["Each mass is that of one parabolic band with as many electrons and the same conductivity or Seebeck coefficient. Those are of the electrons alone, and count the undoped crystal's own among them.", "While one sign of carrier conducts, the coefficient depends on how the relaxation time changes with energy, and not on its length. The second set of values has scattering in proportion to the density of states, which in doped crystals missed measurements by more, nearly always falling short, and sometimes had the wrong sign.", "The highest power factor is sought among the dopings of 10¹⁷ to 10²¹ per cm³ that give the coefficient the carriers' own sign, and leave the Fermi level within 0.5 eV of the gap.", "Doping only moves the Fermi level in the static crystal's bands, which is crude at 10²¹ per cm³. Phonon drag and polarons are left out, and whether the crystal can be so doped or so heated isn't calculated.", "The remaining notes are on the crystal's structure and ground state.", "Without spin–orbit coupling, a narrow gap in r²SCAN+rVV10 of a compound of Sb, Te, Hg or Tl can be too wide as well as too narrow."], "caution": "Some of these results are doubtful; see the notes after them.", "values": {"net_doping_per_cm3": [1e+18, 1e+19, 1e+20, 1e+21], "seebeck_coefficient_microvolt_per_K": {"300 K": [-508, -313, -136, -25], "600 K": [-597, -400, -208, -50], "900 K": [-557, -443, -249, -75]}, "seebeck_coefficient_with_scattering_by_density_of_states_microvolt_per_K": {"300 K": [-451, -260, -104, -18], "600 K": [-554, -358, -174, -38], "900 K": [-584, -409, -218, -57]}, "seebeck_coefficient_by_axis_microvolt_per_K": {"a": {"300 K": [-518, -321, -140, -26], "600 K": [-602, -404, -212, -52], "900 K": [-564, -447, -252, -76]}, "c": {"300 K": [-440, -246, -87, 20], "600 K": [-527, -330, -143, 29], "900 K": [-422, -368, -175, 9]}}, "conductivity_over_relaxation_time_1e18_per_ohm_m_s": {"300 K": [0.031, 0.31, 3.0, 27], "600 K": [0.03, 0.3, 3.0, 27], "900 K": [0.035, 0.29, 2.9, 26]}, "conductivity_over_relaxation_time_by_axis_1e18_per_ohm_m_s": {"a": {"300 K": [0.041, 0.41, 4.1, 40], "600 K": [0.042, 0.42, 4.2, 40], "900 K": [0.05, 0.42, 4.2, 39]}, "c": {"300 K": [0.011, 0.1, 0.62, 1.2], "600 K": [0.0061, 0.059, 0.47, 1.2], "900 K": [0.0053, 0.042, 0.36, 1.1]}}, "undoped_seebeck_coefficient_microvolt_per_K": {"600 K": -295, "900 K": -264}, "undoped_seebeck_coefficient_with_scattering_by_density_of_states_microvolt_per_K": {"600 K": -804, "900 K": -591}, "undoped_seebeck_coefficient_by_axis_microvolt_per_K": {"a": {"600 K": -323, "900 K": -283}, "c": {"600 K": 3, "900 K": 21}}, "undoped_conductivity_over_relaxation_time_1e18_per_ohm_m_s": {"600 K": 0.00029, "900 K": 0.016}, "undoped_conductivity_over_relaxation_time_by_axis_1e18_per_ohm_m_s": {"a": {"600 K": 0.00039, "900 K": 0.023}, "c": {"600 K": 7.2e-05, "900 K": 0.0031}}, "undoped_carriers_of_each_sign_per_cm3": {"600 K": 6400000000000000.0, "900 K": 4e+17}, "fermi_level_above_the_conduction_band_bottom_eV": {"300 K": [-0.08, -0.02, 0.06, 0.33], "600 K": [-0.23, -0.11, 0.03, 0.33], "900 K": [-0.38, -0.21, -0.01, 0.32]}, "conductivity_mass_in_electron_masses": {"300 K": [0.92, 0.92, 0.95, 1.0], "600 K": [0.95, 0.95, 0.95, 1.0], "900 K": [0.97, 0.97, 0.97, 1.1]}, "seebeck_mass_in_electron_masses": {"300 K": [1.1, 1.1, 1.2, 0.83], "600 K": [1.1, 1.1, 1.1, 0.85], "900 K": [1.1, 1.1, 1.0, 0.86]}, "highest_power_factor_over_relaxation_time_1e10_W_per_m_K2_s": {"300 K": 5.6, "600 K": 14, "900 K": 22}, "doping_at_that_power_factor_per_cm3": {"300 K": 1e+20, "600 K": 2e+20, "900 K": 3e+20}, "seebeck_coefficient_at_that_power_factor_microvolt_per_K": {"300 K": -127, "600 K": -152, "900 K": -162}, "gap_of_these_bands_eV": 1.07}, "structure": {"cell": {"a": 5.017, "c": 26.652}, "sites": [["Sr", "4e", 0, 0, 0.3079], ["Sr", "8g", 0, 0.5, 0.0852], ["N", "4e", 0, 0, 0.3957], ["Te", "2a", 0, 0, 0], ["Te", "4e", 0, 0, 0.179]], "relaxed_in": "r²SCAN+rVV10", "starting_structure": "a calculated one from the Alexandria database"}, "ground_state": {"method": "r²SCAN+rVV10", "program": "dft", "energy_above_hull_meV_per_atom": 70, "magnetic_order": "none"}, "notes_on_the_results": {"notes": ["The undoped crystal's own electrons and holes change the coefficient by 10 μV/K or more up to 10¹⁸ per cm³ at 900 K, and the second set's often at heavier doping and lower temperature too. Those values hang on the gap, and on giving electrons and holes the same relaxation time. r²SCAN usually makes a gap too narrow. HSE06 gives these bands a gap of 1.59 eV.", "The bands have a gap of 1.07 eV, against a gap of 1.09 eV without spin–orbit coupling.", "The sums count the calculated bands' states within 1.2 eV of the band edges, with BoltzTraP2's limit on the Fermi function's argument (fd._FD_XMAX) set to 60. For the second set, our script finds the mean squared velocity at each energy in bins of 0.005 meV, on up to eight randomly shifted k-meshes.", "BoltzTraP2 interpolated the bands from 318 k-points that symmetry leaves distinct, and misses further points near the edges by about 1 meV. The crystal's lattice planes lie up to 13.3 Å apart, so each k-point near a band edge was put on a line of 16 across the zone, at right angles to those planes. As a check, the sums were repeated with lines of half as many, and with a Fourier series that is smoother from one line to the next, each time with other random shifts. That changes the given tables of Seebeck coefficients and conductivities by 3% or less, with a coefficient's size taken as at least 86 μV/K and at most 500.", "The undoped values hang on the gap, and the coefficient above all on the assumption that electrons and holes have the same relaxation time. At 600 K they hold only for a perfect crystal, since a real one's defects can outnumber so few carriers. At 300 K so few carriers cross the gap that they aren't given.", "The values without an axis are for grains of all orientations side by side. It can conduct under 5% as well along c as it does at best, so the coefficient there is of little use, and a few carriers of the other sign can set it.", "The remaining notes are on the crystal's structure and ground state.", "The crystal lies 70 meV per atom above another structure of this formula, one built by analogy with a form of Ca₆N₂Te₃, in space group R-3c."]}, "run_times": {"this_property": ["r²SCAN single point, 2 runs (11 atoms): 7 s (25 k-points) and 11 s (128 k-points) on 4 vCPUs (AMD EPYC).", "r²SCAN single point with band energies, 2 runs (11 atoms, 25 k-points): 9 s (bands at 10 k-points) and 10 s (bands at 31 k-points) on 4 vCPUs (AMD EPYC).", "r²SCAN+SOC single point with band energies, 3 runs (11 atoms, 25 k-points): from 6 s (bands at 17 k-points) to 29 s (bands at 75 k-points) on 16 vCPUs (AMD EPYC), summing to 47 s.", "r²SCAN+SOC single point with band energies (11 atoms, 25 k-points, bands at 239 k-points): 73 s on 16 vCPUs (Intel Xeon).", "BoltzTraP2, band interpolation and Boltzmann transport, 3 runs (11 atoms, 10 bands): from 7 s (175 irreducible k-points) to 12 s (318 irreducible k-points) on 4 vCPUs (AMD EPYC), summing to 29 s.", "Together these used 36 vCPU-minutes."]}}